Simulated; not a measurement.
{"series": "XPS lines: the O vacancy in a stack of amorphous HfO₂ on amorphous InGa₃Zn₂O₈, by its depth at interface 2, amorphous InGa₃Zn₂O₈ over amorphous HfO₂", "what_changes": "its depth. The atom with the hole differs too, as each member says", "about": "These values are gathered from the members' own records, and the series may have further members that aren't given here. A pair of members is compared in the methods that have both. The methods disagree on it if two put it in opposite orders, each by more than any stated margin, and it's otherwise too close to tell if one is within that margin. Signs are counted likewise. A percentage is null where the mean size is within the margin. Agreement between methods doesn't show that they're right.", "quantities": [{"quantity": "the change that the defect makes in an atom's O 1s binding energy, in eV, with the defect in charge +2", "methods_and_checks": ["XPS binding energies by ΔSCF in VASP 6.6.1, with plane waves to 420 eV and PAW potentials, in the screened hybrid HSE06, the meta-GGA r²SCAN and the GGA PBEsol, each self-consistent. A binding energy is the total energy with one core electron taken from one atom, less the ground state's, with the atoms held. The valence electrons relax about the hole. The hole is spherical and has no spin, and the other core electrons are frozen, so there are no multiplets, spin–orbit splittings, satellites or widths. The structures were relaxed beforehand in our DFT code's HSE06. The runs have the one k-point (¼, ¼, ¼). The electron leaves the cell, and the hole's periodic images are removed by this study's own solution of Komsa and Pasquarello's model, with the layers' calculated optical permittivities. That leaves a lone hole at its nearest interface, with the thick layer on each side going on for ever, and with any layer of under 8.5 Å between them as it is. No layer has free carriers. The defect has the lowest form that a search found near its site, from starts that were built by rule or proposed by learned potentials. It's named as it was built, and its bonds show what it became. Only a few of the added and near atoms have a hole. Most near ones were picked for a bond to an added atom or for the largest change of their potential in our DFT code, so they aren't typical. Each charge has the spin that a search for lower electronic states found in our DFT code, and keeps it with the hole. Of the charges that stayed at the defect, those given are up to three that HSE06 has lowest as the Fermi level crosses the upper half of the gap of amorphous InGa₃Zn₂O₈, with the one at its top, and the neutral one of a bare O vacancy. None under −4 was tried, and those over +4 only for some impurities and added protons. The defect's own images are removed by that model too, with static permittivities, and its cell is lined up with the clean stack at the far atoms. Each binding energy is calculated as a difference from the same line in a gas, and put on an absolute scale by the measured O 1s at 539.9 eV in H₂O (as given in Huang, J. Chem. Theory Comput., 20, 7990, 2024). A shift uses no measured value. The valence edge of amorphous InGa₃Zn₂O₈ is its bulk's, at the layer's middle in the clean stack, in each functional's own bands, and a crystal's includes spin–orbit coupling. Its distance from this cell's last filled level is our DFT code's, with r²SCAN's for PBEsol. A measurement from the Fermi level is higher by that level's height over the edge. Against measurements, this study's HSE06 values (r²SCAN's at metals) were off on average by 0.32 eV (28.4%) in 55 shifts of atoms at interfaces or defects (with the right sign in 50 of the 51 of 0.3 eV or more), 0.33 eV (12.1%) in 16 shifts between layers (with the right sign in 16 of the 16 of 0.3 eV or more) and 0.42 eV (42% of a typical shift of 1 eV) in 38 lines counted from another element's or from a metal's Fermi level. Our marks are 25% with nine right signs in ten for each of the first two groups, and 0.5 eV for the third. By those, the first misses. Without GeO₂'s values, whose miss led us to change Ge's PAW file, the first group was 0.29 eV (26.6%) off, and the first misses. 49 more measured values have no calculated one. A measured peak's assignment to a bonding is itself often inferred, and some were measured on another shell, as Ga's and Ge's 3d. Of the shifts in the first two groups, O's 12 were 0.50 eV (32.1%) off. As a test of the frozen core, HSE06's shifts between gas molecules were set against all-electron ΔSCF in PySCF: O 1s was, on average over 15 shifts, 0.02 eV (1%) off. Each value is one atom's, in one small model, and atoms of one bonding differ by a few tenths of an eV in a glass. The core is frozen but for the hole."], "members": [{"member": "a vacancy of O (built at O111), 2.0 Å into the amorphous HfO₂ from interface 2: O192, 2.5 Å from the defect's centre, with bonds to three Hf and one In", "HSE06": 0.76, "r²SCAN": 0.74, "PBEsol": 0.65}, {"member": "a vacancy of O (built at O111), 2.0 Å into the amorphous HfO₂ from interface 2: O224, 2.2 Å from the defect's centre, with bonds to three Hf and one Ga", "HSE06": 0.35, "r²SCAN": 0.33, "PBEsol": 0.27}, {"member": "a vacancy of O (built at O111), 2.0 Å into the amorphous HfO₂ from interface 2: O231, 4.5 Å from the defect's centre, with bonds to one Hf, one In and one Zn", "HSE06": 0.62, "r²SCAN": 0.58, "PBEsol": 0.5}, {"member": "a vacancy of O (built at O102), 2.5 Å into the amorphous InGa₃Zn₂O₈ from interface 2: O181, 2.5 Å from the defect's centre, with bonds to two Ga and one In", "note": "With the defect in charge +2, 12 bonds beyond the defect's own atoms have formed or broken, so the changes include a rearrangement of the stack."}, {"member": "a vacancy of O (built at O102), 2.5 Å into the amorphous InGa₃Zn₂O₈ from interface 2: O220, 2.8 Å from the defect's centre, with bonds to two Ga, one In and one Zn", "note": "With the defect in charge +2, 12 bonds beyond the defect's own atoms have formed or broken, so the changes include a rearrangement of the stack."}]}, {"quantity": "the change that the defect makes in an atom's O 1s binding energy, in eV, with the defect in charge 0", "methods_and_checks": ["XPS binding energies by ΔSCF in VASP 6.6.1, with plane waves to 420 eV and PAW potentials, in the screened hybrid HSE06, the meta-GGA r²SCAN and the GGA PBEsol, each self-consistent. A binding energy is the total energy with one core electron taken from one atom, less the ground state's, with the atoms held. The valence electrons relax about the hole. The hole is spherical and has no spin, and the other core electrons are frozen, so there are no multiplets, spin–orbit splittings, satellites or widths. The structures were relaxed beforehand in our DFT code's HSE06. The runs have the one k-point (¼, ¼, ¼). The electron leaves the cell, and the hole's periodic images are removed by this study's own solution of Komsa and Pasquarello's model, with the layers' calculated optical permittivities. That leaves a lone hole at its nearest interface, with the thick layer on each side going on for ever, and with any layer of under 8.5 Å between them as it is. No layer has free carriers. The defect has the lowest form that a search found near its site, from starts that were built by rule or proposed by learned potentials. It's named as it was built, and its bonds show what it became. Only a few of the added and near atoms have a hole. Most near ones were picked for a bond to an added atom or for the largest change of their potential in our DFT code, so they aren't typical. Each charge has the spin that a search for lower electronic states found in our DFT code, and keeps it with the hole. Of the charges that stayed at the defect, those given are up to three that HSE06 has lowest as the Fermi level crosses the upper half of the gap of amorphous InGa₃Zn₂O₈, with the one at its top, and the neutral one of a bare O vacancy. None under −4 was tried, and those over +4 only for some impurities and added protons. The defect's own images are removed by that model too, with static permittivities, and its cell is lined up with the clean stack at the far atoms. Each binding energy is calculated as a difference from the same line in a gas, and put on an absolute scale by the measured O 1s at 539.9 eV in H₂O (as given in Huang, J. Chem. Theory Comput., 20, 7990, 2024). A shift uses no measured value. The valence edge of amorphous InGa₃Zn₂O₈ is its bulk's, at the layer's middle in the clean stack, in each functional's own bands, and a crystal's includes spin–orbit coupling. Its distance from this cell's last filled level is our DFT code's, with r²SCAN's for PBEsol. A measurement from the Fermi level is higher by that level's height over the edge. Against measurements, this study's HSE06 values (r²SCAN's at metals) were off on average by 0.32 eV (28.4%) in 55 shifts of atoms at interfaces or defects (with the right sign in 50 of the 51 of 0.3 eV or more), 0.33 eV (12.1%) in 16 shifts between layers (with the right sign in 16 of the 16 of 0.3 eV or more) and 0.42 eV (42% of a typical shift of 1 eV) in 38 lines counted from another element's or from a metal's Fermi level. Our marks are 25% with nine right signs in ten for each of the first two groups, and 0.5 eV for the third. By those, the first misses. Without GeO₂'s values, whose miss led us to change Ge's PAW file, the first group was 0.29 eV (26.6%) off, and the first misses. 49 more measured values have no calculated one. A measured peak's assignment to a bonding is itself often inferred, and some were measured on another shell, as Ga's and Ge's 3d. Of the shifts in the first two groups, O's 12 were 0.50 eV (32.1%) off. As a test of the frozen core, HSE06's shifts between gas molecules were set against all-electron ΔSCF in PySCF: O 1s was, on average over 15 shifts, 0.02 eV (1%) off. Each value is one atom's, in one small model, and atoms of one bonding differ by a few tenths of an eV in a glass. The core is frozen but for the hole."], "members": [{"member": "a vacancy of O (built at O111), 2.0 Å into the amorphous HfO₂ from interface 2: O192, 2.5 Å from the defect's centre, with bonds to three Hf and one In", "HSE06": -0.04, "r²SCAN": 0.05}, {"member": "a vacancy of O (built at O111), 2.0 Å into the amorphous HfO₂ from interface 2: O224, 2.4 Å from the defect's centre, with bonds to three Hf and one Ga", "HSE06": -0.06, "r²SCAN": 0.04}, {"member": "a vacancy of O (built at O111), 2.0 Å into the amorphous HfO₂ from interface 2: O231, 5.0 Å from the defect's centre, with bonds to two In, one Ga and one Zn"}, {"member": "a vacancy of O (built at O102), 2.5 Å into the amorphous InGa₃Zn₂O₈ from interface 2: O181, 2.7 Å from the defect's centre, with bonds to two Ga and one In", "HSE06": 0.09, "r²SCAN": 0.09, "PBEsol": 0.1}, {"member": "a vacancy of O (built at O102), 2.5 Å into the amorphous InGa₃Zn₂O₈ from interface 2: O220, 2.9 Å from the defect's centre, with bonds to two Ga and one In", "HSE06": 0.1, "r²SCAN": 0.09, "PBEsol": 0.09}]}]}